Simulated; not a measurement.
{"formula": "CaSe2O6", "space_group": "P2_1/c", "property": "refractive index and optical absorption", "method": {"name": "r²SCAN by independent particles, moved to HSE06's gap, without excitons, local fields, phonons or spin–orbit coupling", "program": "dft", "known_error": "In our tests on 54 crystals with direct gaps over 1.2 eV, it missed the refractive index measured below the gap by 3% on average, while Abbe numbers were about a quarter too high, and absorption near the edge was often only half the measured."}, "notes": ["Coordinates of k are in the reciprocal axes of the conventional cell.", "The remaining notes are on the crystal's structure and ground state.", "The gap in r²SCAN is typically 20 to 30% too narrow, by our tests."], "caution": "The crystal's structure or ground state is in some doubt; see the notes after the results.", "values": {"refractive_index_at_long_wavelengths": 1.71, "electronic_permittivity": 2.92, "refractive_index_at_589_nm": 1.74, "refractive_index_at_589_nm_by_polarisation": {"along b": 1.68, "at 15° from a": 1.75, "at 20° from c": 1.78}, "birefringence_at_long_wavelengths": 0.089, "birefringence_at_589_nm": 0.099, "abbe_number": 36, "onset_of_direct_absorption_at_1_per_μm_eV": 5.27, "onset_above_band_gap_eV": 0.21, "onset_of_direct_absorption_at_10_per_μm_eV": 5.35, "direct_absorption_at_589_nm_per_μm": 0, "efficiency_of_an_ideal_solar_cell_0.5_μm_thick_by_direct_absorption_percent": 0.0}, "structure": {"cell": {"a": 6.96, "b": 12.672, "c": 8.424, "beta": 125.75}, "sites": [["Ca", "4e", 0.1111, 0.0878, 0.2166], ["Se", "4e", 0.2293, 0.1403, 0.859], ["Se", "4e", 0.3937, 0.6685, 0.7612], ["O", "4e", 0.0358, 0.2296, 0.7126], ["O", "4e", 0.1513, 0.0227, 0.7669], ["O", "4e", 0.1879, 0.5766, 0.6288], ["O", "4e", 0.3036, 0.1511, 0.0812], ["O", "4e", 0.498, 0.1728, 0.9025], ["O", "4e", 0.3965, 0.1051, 0.5437]], "relaxed_in": "r²SCAN", "starting_structure": "a calculated one from the Materials Project"}, "ground_state": {"method": "r²SCAN", "program": "dft", "energy_above_hull_meV_per_atom": 51, "magnetic_order": "none"}, "notes_on_the_results": {"notes": ["Every transition is moved up by 1.08 eV, which makes the least direct gap 5.27 eV, as in HSE06. The band gap in HSE06 is 5.06 eV, and without phonons nothing is absorbed between the two.", "The transition across r²SCAN's least direct gap, at a point near k = (0.37, 0, −0.75), is weak: its Kane energy 2|p|²/m is 0.26 eV, as a mean over polarisations. The first transition at that point whose mean Kane energy is 1 eV or more lies 1.42 eV higher. But absorption is strong just above that gap, so the transition across the least direct gap doesn't describe the edge.", "Some polarisation reaches 1 per μm at 5.27 eV, and at 5.40 eV all of them do, a spread of 0.13 eV. The first polarisation lies at 20° from c and the last at 53° from a, 87° apart.", "Up to 12 eV, the mean ε₂, smoothed by 0.1 eV, has peaks of 2.1 at 5.6 eV, 2.7 at 7.7 eV and 3.4 at 10.7 eV.", "The onsets share the error of HSE06's gap. In our tests on crystals other than halides to which it gave 4 to 6 eV, HSE06 missed 14 measured band gaps by 0.4 eV on average, nearly always too narrow, and 28 edges of absorption by as much, either way.", "The remaining notes are on the crystal's structure and ground state.", "The crystal's relaxation moved far from the starting structure."]}, "run_times": {"this_property": ["HSE06 single point with band energies (36 atoms, 12 k-points, bands at 7 k-points): 52 s on 32 vCPUs (Intel Xeon).", "r²SCAN single point with independent-particle optics (36 atoms, 32 k-points, 298 bands, k·p interpolation between the k-points): 1.8 min on 16 vCPUs (Intel Xeon).", "r²SCAN single point with independent-particle optics (36 atoms, 32 k-points, 1 k-point for the optics, 87 empty bands): 19 s on 16 vCPUs (AMD EPYC).", "Together these used 61 vCPU-minutes."]}}